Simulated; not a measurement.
{"formula": "LiInSiO4", "space_group": "Pnma", "property": "effective masses", "method": {"name": "r²SCAN without spin–orbit coupling or phonons, as the bare bands' conductivity masses, averaged over each edge's carriers at 300 K", "program": "The DFT code and BoltzTraP2 26.3.1", "known_error": "We have no test on bands as narrow as its holes', whose masses depend strongly on the functional, and whose real carriers often hop as small polarons, while in our tests the electrons' masses of 12 semiconductors were 8% off HSE06's."}, "notes": ["A carrier's mass is the harmonic mean over directions.", "The distance to the next band is the least at one k-point, among the states within 0.1 eV of the edge.", "Coordinates of k are in the reciprocal axes of the conventional cell.", "The remaining notes are on the crystal's structure and ground state.", "The gap in r²SCAN is typically 20 to 30% too narrow, by our tests."], "structure": {"cell": {"a": 10.493, "b": 6.073, "c": 4.846}, "sites": [["Li", "4a", 0, 0, 0], ["In", "4c", 0.2246, 0.25, 0.4768], ["Si", "4c", 0.4119, 0.25, 0.922], ["O", "4c", 0.0543, 0.25, 0.7079], ["O", "4c", 0.4031, 0.25, 0.2531], ["O", "8d", 0.1626, 0.5414, 0.2703]], "relaxed_in": "r²SCAN", "starting_structure": "a measured one from the Crystallography Open Database"}, "values": {"electron_mass_mₑ": 0.42, "electron_masses_by_direction_mₑ": {"along a": 0.38, "along b": 0.39, "along c": 0.52}, "electron_density_of_states_mass_mₑ": 0.42, "effective_density_of_conduction_states_at_300_K_per_cm3": 6.8e+18, "conduction_bottom_at": "Γ", "distance_to_the_next_conduction_band_eV": 1.46, "hole_mass_mₑ": 3.8, "hole_masses_by_direction_mₑ": {"along b": 1.5, "along c": 9.8, "along a": 34}, "hole_density_of_states_mass_mₑ": 8.8, "effective_density_of_valence_states_at_300_K_per_cm3": 6.5e+20, "valence_top_at": "zone-boundary point k = (0.5, 0, 0)", "distance_to_the_next_valence_band_eV": 0.0}, "ground_state": {"method": "r²SCAN", "program": "dft", "energy_above_hull_meV_per_atom": 0, "magnetic_order": "none"}, "notes_on_the_results": {"notes": ["The valence band comes within 0.02 eV of its top at Γ too.", "Two bands meet at the valence top."]}, "run_times": {"this_property": ["r²SCAN single point with band energies, 6 runs (28 atoms, 36 k-points): from 7 s (bands at 29 k-points) to 25 s (bands at 320 k-points) on 16 vCPUs (AMD EPYC), summing to 1.7 min.", "r²SCAN single point with band energies (28 atoms, 36 k-points, bands at 1 k-point): 13 s on 4 vCPUs (AMD EPYC).", "BoltzTraP2, band interpolation and Boltzmann transport (28 atoms, 9 bands, 532 irreducible k-points): 17 s on 4 vCPUs (AMD EPYC).", "Together these used 30 vCPU-minutes."]}}